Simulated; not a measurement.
{"material": "amorphous SiO₂/largely crystalline HfO₂ with an oxide layer of 75% Ta and 25% Be", "family": "dipole layers between amorphous silica and largely crystalline hafnia", "design": {"dopant": "Ta", "codopant": "Be", "share": 25}, "added_cations_1e14_per_cm2": {"Be": 1.81, "Ta": 5.44}, "method": "Learned potentials made this structure. NEP89 quenched the two films, and PET-MAD relaxed them, and then, with every mass set to 25 u, melted the middle of the stack at 5000 K, held it at 3200 K for 4.5 ps, cooled it to 1400 K in 9 ps and then to 100 K, and relaxed it. r²SCAN at 500 eV (PAW, Γ point, dipole correction) then relaxed it for up to 12 steps, towards 0.12 eV/Å. Atoms tagged 0 stayed where the potentials put them, and those tagged 2 moved as one body. The undoped stacks' and crystalline oxides' values were calculated beforehand in the DFT code, with the same PAW files. A threshold shift is the vacuum step of a blank, which is the same stack with a layer of HfO₂, less this stack's.", "check_against_measurements": "This method missed its check: for six elements, differences between mean shifts were 0.32 V off, where 0.25 was allowed and predicting no change gives 0.44. That supports a large change's direction, and not its size. The other quantities are unchecked. No measured shift was compared for Be.", "limits": "There is no silicon channel, gate metal or fixed charge, and the layer was put at the interface by hand. The potentials have no explicit long-range electrostatics. PET-MAD's energies favour large dipoles more than r²SCAN's do, so it probably exaggerates differences between layers. The slab's free faces can set its gap. The melt's height is fixed by an assumed volume for each oxide, which the added thickness mostly repeats.", "note": "This is one small glass. Its step scatters from glass to glass by 0.6 to 1.2 V, depending on the layer, so only the mean of many is a prediction. A state's shares are as the DFT code divides it among the atoms, and another division would give other shares.", "zero_of_the_shifts": "The blank only adds HfO₂ to HfO₂, which should shift nothing, yet its vacuum step lies 0.26 ± 0.05 V from that of the stack with no layer, for an unknown cause. So the zero of these shifts is unsure by about that much, and those from the blank were mostly more negative than the measured ones. This layer's mean shift is negative from the blank and positive from the stack with no layer, so the calculation doesn't show which way it moves a threshold.", "threshold_shift_of_all_cells_V": {"mean": -0.051, "standard_error": 0.069, "cells": 128, "mean_from_the_stack_with_no_layer": 0.214}, "r2SCAN": {"vacuum_step_hafnia_less_silica_eV": -0.997, "slab_gap_eV": 3.87, "highest_filled_state_shares": {"O": 0.95, "Si": 0.0, "Hf": 0.03, "Be": 0.0, "Ta": 0.02}, "lowest_empty_state_shares": {"O": 0.33, "Si": 0.01, "Hf": 0.03, "Be": 0.0, "Ta": 0.62}, "threshold_shift_V": -0.591, "largest_force_left_eV_per_angstrom": 0.11, "dopants": {"Be": {"effective_coordination_number": 2.94, "oxygen_bond_angstrom": 1.55, "share_of_its_oxygens_on_Si": 0.17, "share_of_its_oxygens_on_Hf": 0.17}, "Ta": {"effective_coordination_number": 4.52, "oxygen_bond_angstrom": 1.899, "share_of_its_oxygens_on_Si": 0.32, "share_of_its_oxygens_on_Hf": 0.48}}, "Si_O_Si_bridges": 43, "oxygens_on_one_Si": 10, "O_O_bonds": 0}, "structure_from_the_learned_potentials": {"cell_angstrom": [10.5, 10.5, 29.0], "elements": "O Si O O Si O O O O O O O Si Si O O Si Si O O Si O O O O O O Si Si O Si Si O Si Si Si O Si O O O Si Si O O O O O Si Si O O Si Si O O O O O O Si O O O O Si O O O O Si O O O O Hf O O Hf O O O O O O O Hf O O O O O O Hf O O O O Hf O O O Hf Hf O O Hf Hf O O O O O O O O Hf O Hf O Hf Hf O Hf O Hf O Hf O Hf Hf O Hf O O Hf O Hf Hf O O Hf O Hf O O Be O Ta O O O O Ta O Be Ta O Ta O O Ta O O O O Ta O O", "tags": "1110101000100111000001001001111110110001010111110001001000010100101100101222221122111122212121221122121111222111111212221222212121112121222112111111111111111111111111111", "positions_angstrom": [[2.112, 5.616, 9.924], [1.151, 8.415, 15.201], [10.379, 1.62, 10.396], [10.174, 3.996, 5.1], [6.444, 1.642, 11.602], [6.128, 1.006, 5.578], [5.827, 1.761, 10.091], [4.032, 7.667, 8.201], [0.287, 7.834, 7.416], [8.171, 8.088, 7.765], [5.993, 0.188, 12.121], [9.475, 1.37, 5.491], [5.433, 10.312, 6.472], [2.925, 4.277, 9.385], [9.743, 8.47, 9.69], [0.061, 8.265, 14.061], [9.619, 8.668, 8.166], [2.504, 10.096, 6.734], [2.319, 4.42, 5.478], [2.261, 8.677, 5.932], [0.765, 8.012, 5.871], [6.952, 6.838, 9.931], [1.303, 0.606, 6.361], [10.314, 9.224, 5.261], [8.354, 7.782, 11.927], [5.412, 8.695, 6.155], [7.575, 3.194, 5.402], [1.813, 6.832, 10.987], [4.885, 9.584, 11.698], [4.06, 3.958, 10.517], [6.892, 7.156, 11.552], [9.004, 0.865, 10.743], [10.035, 4.162, 9.722], [4.936, 7.294, 6.897], [4.244, 3.359, 12.031], [0.508, 3.086, 10.41], [6.409, 2.52, 7.704], [6.594, 1.3, 8.765], [6.242, 6.45, 7.344], [1.871, 3.046, 9.547], [8.523, 5.543, 8.324], [9.673, 8.428, 11.276], [10.264, 0.127, 6.145], [8.058, 0.802, 9.394], [0.341, 7.305, 11.485], [3.636, 9.848, 12.718], [5.754, 2.864, 12.354], [5.647, 8.17, 11.795], [9.132, 2.937, 5.808], [0.816, 5.0, 5.732], [6.099, 10.469, 7.955], [2.458, 8.12, 10.298], [6.217, 2.586, 6.079], [9.75, 4.507, 8.198], [2.476, 6.492, 12.427], [9.269, 3.171, 7.412], [0.504, 5.069, 7.33], [4.152, 6.164, 6.021], [0.719, 6.55, 5.168], [4.441, 9.678, 10.13], [3.755, 4.588, 6.251], [4.091, 4.548, 13.091], [2.544, 9.824, 8.326], [3.454, 4.271, 7.815], [0.502, 8.264, 16.649], [7.463, 6.754, 8.337], [3.245, 2.107, 12.404], [8.055, 1.747, 11.742], [3.888, 0.28, 6.331], [4.923, 3.544, 5.753], [3.42, 8.805, 9.219], [9.679, 10.195, 7.608], [3.544, 0.668, 20.053], [2.771, 2.444, 21.88], [0.045, 2.436, 22.075], [4.175, 7.685, 22.37], [2.803, 0.687, 23.831], [8.055, 0.687, 23.831], [10.478, 4.008, 18.557], [2.289, 9.664, 15.018], [0.039, 5.932, 22.079], [8.049, 4.186, 23.846], [1.566, 4.446, 19.672], [5.956, 2.534, 17.13], [1.026, 4.065, 16.833], [6.918, 6.17, 18.016], [9.422, 4.182, 22.37], [2.799, 4.184, 23.841], [0.364, 0.681, 23.89], [9.682, 5.937, 18.366], [2.762, 5.93, 21.883], [4.315, 5.814, 18.275], [8.012, 5.93, 21.885], [8.039, 5.978, 19.696], [8.022, 2.446, 21.885], [0.046, 9.43, 22.071], [6.688, 0.961, 19.267], [4.09, 7.709, 20.202], [1.513, 2.435, 23.462], [8.052, 7.683, 23.836], [1.667, 7.391, 19.456], [5.61, 7.69, 23.9], [5.486, 7.581, 18.46], [10.08, 0.707, 17.978], [8.039, 0.64, 16.721], [9.2, 4.198, 20.274], [4.175, 4.186, 22.37], [6.764, 2.438, 23.467], [5.292, 9.435, 22.078], [6.756, 4.114, 19.319], [9.069, 0.696, 20.237], [3.673, 8.767, 17.784], [9.262, 7.697, 20.247], [3.99, 4.103, 20.323], [4.643, 7.212, 14.16], [0.36, 7.684, 23.895], [5.761, 4.504, 17.508], [5.615, 0.686, 23.893], [9.427, 7.681, 22.367], [5.608, 4.186, 23.899], [7.737, 9.534, 19.755], [4.181, 0.688, 22.366], [2.8, 7.683, 23.838], [6.759, 5.935, 23.47], [5.296, 2.439, 22.077], [7.85, 2.49, 19.806], [5.288, 5.938, 22.084], [2.757, 9.306, 19.592], [2.769, 9.434, 21.882], [2.992, 5.858, 19.799], [10.471, 7.907, 18.506], [9.065, 2.571, 18.206], [1.512, 9.431, 23.462], [0.864, 0.953, 13.55], [8.021, 9.434, 21.883], [2.733, 2.542, 19.725], [0.358, 4.182, 23.896], [9.432, 0.682, 22.365], [6.762, 9.435, 23.464], [0.957, 2.078, 18.929], [5.61, 7.515, 16.304], [1.508, 5.93, 23.466], [6.785, 7.666, 20.026], [4.085, 8.739, 15.825], [9.663, 5.725, 13.815], [3.445, 3.042, 17.841], [10.479, 1.427, 14.836], [1.008, 9.834, 18.882], [3.236, 5.927, 14.045], [0.624, 3.67, 11.918], [9.056, 9.375, 18.289], [2.995, 1.942, 15.142], [3.872, 4.861, 15.783], [6.343, 0.681, 17.225], [9.802, 2.801, 14.529], [9.403, 7.247, 14.148], [2.641, 0.77, 13.688], [6.684, 6.099, 12.785], [6.505, 6.53, 14.721], [5.148, 10.384, 15.874], [9.499, 10.03, 11.546], [2.675, 3.491, 16.214], [1.768, 4.485, 14.422], [6.298, 9.4, 18.215], [0.276, 0.934, 16.217], [6.608, 4.963, 15.672], [0.087, 4.181, 13.652], [2.337, 7.238, 15.23], [8.041, 7.481, 14.839]]}, "structure_after_r2SCAN": {"cell_angstrom": [10.5, 10.5, 29.0], "elements": "O Si O O Si O O O O O O O Si Si O O Si Si O O Si O O O O O O Si Si O Si Si O Si Si Si O Si O O O Si Si O O O O O Si Si O O Si Si O O O O O O Si O O O O Si O O O O Si O O O O Hf O O Hf O O O O O O O Hf O O O O O O Hf O O O O Hf O O O Hf Hf O O Hf Hf O O O O O O O O Hf O Hf O Hf Hf O Hf O Hf O Hf O Hf Hf O Hf O O Hf O Hf Hf O O Hf O Hf O O Be O Ta O O O O Ta O Be Ta O Ta O O Ta O O O O Ta O O", "tags": "1110101000100111000001001001111110110001010111110001001000010100101100101222221122111122212121221122121111222111111212221222212121112121222112111111111111111111111111111", "positions_angstrom": [[2.13, 5.603, 9.909], [1.198, 8.373, 15.117], [10.402, 1.585, 10.33], [10.174, 3.996, 5.1], [6.495, 1.63, 11.59], [6.128, 1.006, 5.578], [5.844, 1.767, 10.093], [4.032, 7.667, 8.201], [0.287, 7.834, 7.416], [8.171, 8.088, 7.765], [6.079, 0.154, 12.072], [9.475, 1.37, 5.491], [5.433, 10.312, 6.472], [2.944, 4.265, 9.381], [9.763, 8.51, 9.688], [0.096, 8.225, 13.982], [9.619, 8.668, 8.166], [2.504, 10.096, 6.734], [2.319, 4.42, 5.478], [2.261, 8.677, 5.932], [0.765, 8.012, 5.871], [6.95, 6.818, 9.914], [1.303, 0.606, 6.361], [10.314, 9.224, 5.261], [8.374, 7.766, 11.892], [5.412, 8.695, 6.155], [7.575, 3.194, 5.402], [1.829, 6.819, 10.967], [4.949, 9.568, 11.659], [4.104, 3.94, 10.479], [6.918, 7.127, 11.532], [9.026, 0.853, 10.721], [10.052, 4.145, 9.713], [4.936, 7.294, 6.897], [4.289, 3.319, 11.982], [0.527, 3.054, 10.379], [6.409, 2.52, 7.704], [6.594, 1.3, 8.765], [6.242, 6.45, 7.344], [1.895, 3.031, 9.53], [8.523, 5.543, 8.324], [9.695, 8.428, 11.272], [10.264, 0.127, 6.145], [8.056, 0.781, 9.386], [0.349, 7.284, 11.436], [3.711, 9.815, 12.685], [5.793, 2.834, 12.356], [5.687, 8.149, 11.776], [9.132, 2.937, 5.808], [0.816, 5.0, 5.732], [6.099, 10.469, 7.955], [2.487, 8.117, 10.308], [6.217, 2.586, 6.079], [9.75, 4.507, 8.198], [2.476, 6.458, 12.402], [9.269, 3.171, 7.412], [0.504, 5.069, 7.33], [4.152, 6.164, 6.021], [0.719, 6.55, 5.168], [4.481, 9.662, 10.1], [3.755, 4.588, 6.251], [4.135, 4.517, 13.029], [2.544, 9.824, 8.326], [3.454, 4.271, 7.815], [0.545, 8.226, 16.56], [7.463, 6.754, 8.337], [3.286, 2.068, 12.32], [8.105, 1.77, 11.713], [3.888, 0.28, 6.331], [4.923, 3.544, 5.753], [3.427, 8.806, 9.216], [9.679, 10.195, 7.608], [3.605, 0.61, 19.94], [2.83, 2.381, 21.766], [0.104, 2.373, 21.961], [4.234, 7.622, 22.256], [2.862, 0.624, 23.717], [8.113, 0.625, 23.718], [10.54, 3.948, 18.454], [2.328, 9.613, 14.925], [0.098, 5.869, 21.966], [8.108, 4.124, 23.732], [1.632, 4.384, 19.56], [6.045, 2.469, 17.039], [1.095, 4.023, 16.74], [6.966, 6.102, 17.923], [9.48, 4.12, 22.257], [2.858, 4.121, 23.727], [0.423, 0.618, 23.776], [9.746, 5.88, 18.264], [2.821, 5.867, 21.769], [4.37, 5.762, 18.17], [8.071, 5.867, 21.771], [8.104, 5.919, 19.583], [8.08, 2.383, 21.771], [0.104, 9.368, 21.958], [6.759, 0.898, 19.148], [4.157, 7.645, 20.093], [1.571, 2.372, 23.349], [8.11, 7.62, 23.722], [1.736, 7.339, 19.353], [5.669, 7.627, 23.786], [5.547, 7.524, 18.371], [10.166, 0.643, 17.893], [8.11, 0.555, 16.585], [9.263, 4.131, 20.159], [4.234, 4.124, 22.256], [6.822, 2.375, 23.354], [5.35, 9.372, 21.965], [6.816, 4.053, 19.225], [9.134, 0.64, 20.119], [3.737, 8.726, 17.688], [9.324, 7.642, 20.138], [4.054, 4.044, 20.21], [4.686, 7.16, 14.089], [0.419, 7.621, 23.781], [5.809, 4.431, 17.426], [5.674, 0.624, 23.779], [9.486, 7.618, 22.254], [5.666, 4.124, 23.785], [7.805, 9.474, 19.644], [4.239, 0.626, 22.253], [2.858, 7.62, 23.724], [6.818, 5.873, 23.357], [5.355, 2.376, 21.964], [7.916, 2.43, 19.69], [5.347, 5.875, 21.97], [2.823, 9.245, 19.49], [2.828, 9.371, 21.768], [3.049, 5.798, 19.693], [10.536, 7.847, 18.419], [9.136, 2.506, 18.095], [1.57, 9.368, 23.349], [0.905, 0.916, 13.471], [8.08, 9.371, 21.769], [2.805, 2.483, 19.622], [0.416, 4.119, 23.783], [9.49, 0.62, 22.251], [6.82, 9.372, 23.351], [1.031, 2.022, 18.819], [5.666, 7.479, 16.218], [1.566, 5.868, 23.353], [6.852, 7.604, 19.922], [4.138, 8.698, 15.733], [9.692, 5.684, 13.781], [3.544, 2.99, 17.744], [10.535, 1.38, 14.763], [1.074, 9.773, 18.794], [3.284, 5.881, 13.994], [0.645, 3.612, 11.892], [9.122, 9.315, 18.189], [3.062, 1.874, 15.07], [3.933, 4.812, 15.712], [6.426, 0.614, 17.104], [9.85, 2.752, 14.485], [9.446, 7.202, 14.107], [2.683, 0.734, 13.614], [6.718, 6.047, 12.732], [6.558, 6.486, 14.675], [5.205, 10.332, 15.764], [9.507, 10.03, 11.555], [2.739, 3.436, 16.128], [1.828, 4.421, 14.351], [6.367, 9.34, 18.108], [0.364, 0.88, 16.133], [6.666, 4.909, 15.596], [0.124, 4.143, 13.622], [2.365, 7.182, 15.171], [8.081, 7.46, 14.776]]}, "run_times": ["melt and quench of 2 cells with the learned potential PET-MAD, 64 runs (169 atoms): 2,091 to 5,476 s each on 4 vCPUs (AMD EPYC, Intel Xeon).", "r²SCAN relaxation, 128 runs (169 atoms): 141 to 1,250 s each on 16 vCPUs (AMD EPYC, Intel Xeon).", "HSE06 single point, 4 runs (169 atoms): 439 to 1,078 s each on 16 vCPUs (AMD EPYC, Intel Xeon)."]}